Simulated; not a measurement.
{"formula": "CsNpSe2", "space_group": "P6_3/mmc", "property": "electric field gradients and quadrupole couplings", "method": {"name": "r²SCAN+rVV10", "program": "dft", "known_error": "In our tests on 74 crystals, none a known magnet or with a U, 83 quadrupole couplings lay typically 10% from the measured ones, but small ones can be far off, and in four salts with nearly degenerate d orbitals Fe's Mössbauer splittings were mostly 1.6 to 3 times too large."}, "notes": ["The gradients are for atoms at rest. Vzz is the tensor's principal value of largest size. A coupling is the size of eQVzz/h, for the isotope's tabulated quadrupole moment Q (Stone, IAEA, INDC(NDS)-0833, 2021).", "Spin–orbit coupling is left out, which can move the gradients at and beside Np. In our tests it moved some heavy elements' by next to nothing, and Bi's in Bi₂Se₃ by over half.", "The gradients are those of the magnetic state, whose order, uneven filling of the orbitals or slight distortion can give a site a gradient or an asymmetry that the structure's symmetry forbids. Where it makes a site's atoms differ, the largest is given. An NQR line leaves out the hyperfine field of that order, which would split it.", "The remaining notes are on the crystal's structure and ground state.", "A partly filled 5f shell has several states in r²SCAN, and a calculation can end in one that is up to 0.1 eV per atom above the lowest, with another gap and another ranking of the magnetic orders.", "The ground state's moments on neptunium are the spins alone, without the orbital moments that spin–orbit coupling brings. The real moments on neptunium, and their order, may be quite different, or they may vanish.", "r²SCAN puts the filled 5f levels of neptunium too high and the empty ones too low, so the real gap may be much wider than r²SCAN's.", "The ground state's two gaps alone don't show whether spin–orbit coupling has inverted the bands.", "With spin–orbit coupling a gap in r²SCAN+rVV10 is usually too narrow, unless the bands are inverted, so it needn't be nearer the real one than the gap without.", "r²SCAN+rVV10 can choose the wrong magnetic order, or give one to a crystal that really has none."], "caution": "The crystal's structure or ground state is in some doubt; see the notes after the results.", "structure": {"cell": {"a": 4.336, "c": 16.654}, "sites": [["Cs", "2c", "1/3", "2/3", 0.25], ["Np", "2a", 0, 0, 0], ["Se", "4f", "1/3", "2/3", 0.5956]], "relaxed_in": "r²SCAN+rVV10", "starting_structure": "a calculated one from the Alexandria database"}, "values": {"sites": {"Cs": {"Vzz_1e21_V_per_m2": -13.6, "asymmetry": 0.01, "Vzz_axis": "along c", "isotope": "133Cs", "quadrupole_coupling_size_MHz": 1.13, "highest_NQR_line_MHz": 0.241}, "Np": {"Vzz_1e21_V_per_m2": null}, "Se": {"Vzz_1e21_V_per_m2": -0.35, "asymmetry": 0.3}}}, "ground_state": {"method": "r²SCAN+rVV10", "program": "dft", "energy_above_hull_meV_per_atom": 0, "magnetic_order": "ferromagnetic", "kind_of_order_is_decided_in_this_method": false}, "notes_on_the_results": {"notes": ["In 10²¹ V/m², Vzz comes out as +9.94 (asymmetry 0.55) at Np. That isn't given as a value, since the f shell may be partly filled, and this calculation can't be relied on for which of its orbitals are filled.", "The remaining notes are on the crystal's structure and ground state.", "The magnetic order is undecided, since the lowest states are too close to rank with confidence.", "The gap depends on the order: in r²SCAN+rVV10 and on the same k-points, another state, with opposed spins and no net moment, has a gap that is 0.16 eV wider.", "A distortion to a lower symmetry shifts atoms by up to 0.01 Å, which is averaged out in the structure that is given."]}, "run_times": {"this_property": ["r²SCAN+rVV10 single point with electric field gradients (8 atoms, 160 k-points, spin-polarised): 61 s on 16 vCPUs (Intel Xeon)."]}}